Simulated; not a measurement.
{"material": "Pmmn Cu₃Al(100) on Im-3m W(110)", "family": "joints between two conductors", "design": {"substrate": "W", "film": "Cu3Al", "fit": 1}, "method": "One abrupt interface between two stoichiometric slabs in vacuum, at 0 K, with the film strained to the substrate. Indices are on the axes of each space group's standard setting. Each crystal was relaxed beforehand in r²SCAN+rVV10 in VASP. The learned potential PET-MAD ranked its faces and endings, and with D3 chose the arrangement, and but for magnetic metals and some other magnets set the film's thinning and inner displacements and each slab's far face, which DFT holds as they are. r²SCAN+rVV10 in our DFT code (PAW, 480 eV, dipole correction) relaxed up to 6 Å on each side of the interface, and the same atoms of each slab alone, for up to three pairs of endings. The values are those of the pair with the highest work of separation less the cost of its two cuts, which is the potential's less what the bare slabs gain in DFT.", "check_against_measurements": {"summary": "The works were compared with published values for 30 pairs. The 6 pairs of solid elements, whose values rest on estimated surface energies, were 0.27 J/m² off (root mean square), but the 24 of a metal on a carbide, nitride or boride, mostly measured as liquid drops and then raised by 28% (the median by which the solid metals' calculated surface energies exceed their liquids' measured surface tensions), were 1.3 J/m² too high on average, and their differences hardly beat predicting none (1.15 against 1.26 J/m²). The work functions of 41 faces, nearly all of elements, were 0.31 eV off, and 0.11 eV too low on average. Works between other compounds, and the distance, are unchecked. About a fifth of the library was added after this comparison: most of its magnets, ordered alloys and semimetals, every crystal of over 24 atoms, and those with Pr, Nd or a noble gas.", "properties": {"work of separation": {"bar": "missed, with an error in a change of 1.18 J/m², against a bar of 0.45 and 1.44 for predicting no change", "least_change_taken_as_resolved": "1.45 J/m²"}, "contact potential": {"bar": "missed, with an error in a change of 0.41 eV, against a bar of 0.30 and 0.82 for predicting no change", "least_change_taken_as_resolved": "0.45 eV"}}}, "warnings": ["Nothing tests whether the two crystals would react, or whether this interface could be grown. Other faces, endings or oxygen contents can give very different values."], "substrate": {"formula": "W", "space_group": "Im-3m", "lattice_lengths_A": [3.159, 3.159, 3.159], "face": "(110)", "cells_in_the_ending": 1, "outer_planes_before_relaxing": "W, W at 2.2 Å", "bare_work_function_eV": 5.01}, "film": {"formula": "Cu3Al", "space_group": "Pmmn", "lattice_lengths_A": [4.175, 5.096, 4.498], "face": "(100)", "cells_in_the_ending": 1, "outer_planes_before_relaxing": "Cu₃Al, Cu₃Al at 2.1 Å", "note": "The lattice lengths are the unstrained crystal's, and the bare levels the strained film's.", "bare_work_function_eV": 4.91}, "fit": "3 cells of Cu₃Al(100) on 10 of W(110), with [01-1] along [3-31], in 70.6 Å² and 132 atoms; the film is strained by +1.4% and +1.2% in the plane and −0.5% along its normal", "values": {"work_of_separation_J_per_m2": 4.19, "shortest_distance_across_A": 2.49, "contact_potential_eV": -0.1}, "standard_errors": {}, "definitions": {"work_of_separation_J_per_m2": "The energy to part the interface into two relaxed slabs, with the film still strained.", "shortest_distance_across_A": "The shortest distance between an atom of the substrate and one of the film.", "contact_potential_eV": "The film's work function less the substrate's, on the bare faces that join."}, "search": ["the learned potential PET-MAD, with D3's dispersion, relaxed 32 placings, and has a work of separation of 4.46 J/m² for this one", "Cu₃Al ends, before relaxing and in one cell of its face, in Cu₃Al, Cu₃Al at 2.1 Å"], "other_endings": [], "bonding": "shortest distance across 2.49 Å (Cu–W, the film's atom first); contacts within 1.17 times their covalent radii and 0.7 Å of both atoms' shortest: Cu–W 32.6 per nm² at 2.49–3.13 Å, Al–W 12.8 per nm² at 2.58–3.15 Å", "structure": {"cell_A": [[-4.559, 5.158, 0.0], [-9.119, -5.158, 0.0], [0.0, 0.0, 38.4]], "symbols": "W W W W W W W W W W W W W W W W W W W W W W W W W W W W W W W W W W W W W W W W W W W W W W W W W W W W W W W W W W W W Cu Cu Cu Al Cu Cu Cu Al Cu Cu Cu Al Cu Cu Cu Al Cu Cu Cu Al Cu Cu Cu Al Cu Cu Cu Al Cu Cu Cu Al Cu Cu Cu Al Cu Cu Cu Al Cu Cu Cu Al Cu Cu Cu Al Cu Cu Cu Al Cu Cu Cu Al Cu Cu Cu Al Cu Cu Cu Al Cu Cu Cu Al Cu Cu Cu Al", "substrate_atoms": 60, "positions_from_the_learned_potential_A": [[-9.12, -1.29, 7.34], [-10.03, -2.58, 9.49], [-9.12, -1.29, 11.72], [-10.03, -2.58, 13.95], [-9.12, -1.28, 16.19], [-10.02, -2.57, 18.38], [-10.03, 1.29, 7.34], [-10.94, 0.0, 9.49], [-10.03, 1.29, 11.72], [-10.94, 0.0, 13.96], [-10.03, 1.29, 16.2], [-10.93, 0.07, 18.42], [-6.38, -1.29, 7.34], [-7.29, -2.58, 9.49], [-6.38, -1.29, 11.72], [-7.3, -2.58, 13.96], [-6.38, -1.28, 16.18], [-7.33, -2.58, 18.38], [-7.29, 1.29, 7.34], [-8.21, 0.0, 9.49], [-7.3, 1.29, 11.72], [-8.21, 0.0, 13.96], [-7.29, 1.3, 16.18], [-8.15, 0.0, 18.4], [-3.65, -1.29, 7.34], [-4.56, -2.58, 9.49], [-3.65, -1.29, 11.72], [-4.56, -2.58, 13.96], [-3.65, -1.3, 16.19], [-9.17, 2.52, 18.43], [-4.56, 1.29, 7.34], [-5.47, 0.0, 9.49], [-4.56, 1.29, 11.72], [-5.47, 0.0, 13.95], [-4.56, 1.29, 16.18], [-5.48, 0.02, 18.38], [-5.47, 3.87, 7.34], [-6.38, 2.58, 9.49], [-5.47, 3.87, 11.72], [-6.38, 2.58, 13.96], [-5.47, 3.87, 16.19], [-6.35, 2.65, 18.39], [-1.82, 1.29, 7.34], [-2.73, 0.0, 9.49], [-1.82, 1.29, 11.72], [-2.74, -0.0, 13.96], [-1.82, 1.29, 16.18], [-2.78, 0.01, 18.38], [-11.85, -1.29, 7.34], [-3.65, 2.58, 9.49], [-11.85, -1.29, 11.72], [-3.65, 2.58, 13.96], [-11.85, -1.28, 16.19], [-3.59, 2.57, 18.39], [-8.21, -3.87, 7.34], [-9.12, -5.16, 9.49], [-8.21, -3.87, 11.72], [-13.68, 0.0, 13.95], [-8.22, -3.88, 16.18], [-4.62, 5.09, 18.41], [-9.65, 1.81, 30.97], [-2.81, 0.52, 30.97], [-7.37, 3.1, 30.97], [-5.09, -0.77, 31.06], [-2.02, -0.77, 28.91], [-4.31, 0.51, 28.92], [-4.31, -2.05, 28.92], [-6.59, 1.81, 28.93], [-9.65, 1.81, 26.86], [-2.81, 0.52, 26.87], [-7.37, 3.1, 26.86], [-5.08, -0.77, 26.87], [-2.02, -0.77, 24.81], [-4.3, 0.52, 24.8], [-4.29, -2.04, 24.81], [-6.61, 1.79, 24.81], [-9.59, 1.86, 22.78], [-2.83, 0.48, 22.72], [-7.32, 3.08, 22.77], [-5.11, -0.74, 22.72], [-1.9, -0.81, 20.7], [-4.29, 0.69, 20.62], [-4.1, -1.78, 20.71], [-6.73, 1.58, 20.7], [-9.65, -3.35, 30.97], [-7.37, 0.52, 30.97], [-7.37, -2.06, 30.97], [-9.65, -0.77, 31.06], [-6.58, -0.77, 28.91], [-8.87, 0.51, 28.92], [-8.86, -2.05, 28.92], [-6.59, -3.35, 28.93], [-9.65, -3.35, 26.86], [-7.37, 0.52, 26.87], [-7.37, -2.06, 26.86], [-9.64, -0.77, 26.87], [-6.59, -0.79, 24.81], [-8.88, 0.52, 24.82], [-8.86, -2.05, 24.8], [-6.58, -3.35, 24.8], [-9.65, -3.32, 22.74], [-7.41, 0.44, 22.76], [-7.39, -2.09, 22.72], [-9.69, -0.78, 22.75], [-6.54, -0.91, 20.57], [-8.99, 0.56, 20.75], [-8.85, -1.88, 20.61], [-6.43, -3.37, 20.73], [-5.09, 1.81, 30.97], [-11.93, 0.52, 30.97], [-2.81, 3.1, 30.97], [-5.09, 4.39, 31.06], [-11.14, -0.77, 28.91], [-8.87, -4.65, 28.92], [-4.31, 3.11, 28.92], [-2.03, 1.81, 28.93], [-5.09, 1.81, 26.86], [-11.93, 0.52, 26.87], [-2.81, 3.1, 26.86], [-5.08, 4.39, 26.87], [-11.16, -0.79, 24.81], [-8.85, -4.62, 24.81], [-4.32, 3.1, 24.82], [-2.03, 1.79, 24.8], [-5.12, 1.82, 22.75], [-11.89, 0.5, 22.76], [-2.85, 3.03, 22.75], [-5.04, 4.45, 22.77], [-11.29, -1.0, 20.66], [-8.67, -4.37, 20.7], [-4.44, 3.16, 20.72], [-2.0, 1.67, 20.63]], "relaxed_positions_A": [[-9.12, -1.29, 7.34], [-10.03, -2.58, 9.49], [-9.12, -1.29, 11.72], [-10.03, -2.58, 13.95], [-9.12, -1.28, 16.19], [-10.02, -2.56, 18.38], [-10.03, 1.29, 7.34], [-10.94, 0.0, 9.49], [-10.03, 1.29, 11.72], [-10.94, 0.0, 13.95], [-10.03, 1.29, 16.19], [-10.92, 0.06, 18.42], [-6.38, -1.29, 7.34], [-7.29, -2.58, 9.49], [-6.38, -1.29, 11.72], [-7.3, -2.58, 13.95], [-6.38, -1.29, 16.18], [-7.31, -2.56, 18.38], [-7.29, 1.29, 7.34], [-8.21, 0.0, 9.49], [-7.3, 1.29, 11.72], [-8.21, 0.0, 13.95], [-7.3, 1.3, 16.19], [-8.18, -0.0, 18.4], [-3.65, -1.29, 7.34], [-4.56, -2.58, 9.49], [-3.65, -1.29, 11.72], [-4.56, -2.58, 13.95], [-3.65, -1.29, 16.19], [-9.15, 2.53, 18.43], [-4.56, 1.29, 7.34], [-5.47, 0.0, 9.49], [-4.56, 1.29, 11.72], [-5.47, 0.0, 13.95], [-4.56, 1.3, 16.18], [-5.48, 0.01, 18.38], [-5.47, 3.87, 7.34], [-6.38, 2.58, 9.49], [-5.47, 3.87, 11.72], [-6.38, 2.58, 13.95], [-5.47, 3.87, 16.19], [-6.34, 2.66, 18.39], [-1.82, 1.29, 7.34], [-2.73, 0.0, 9.49], [-1.82, 1.29, 11.72], [-2.74, -0.0, 13.95], [-1.82, 1.29, 16.18], [-2.76, 0.02, 18.4], [-11.85, -1.29, 7.34], [-3.65, 2.58, 9.49], [-11.85, -1.29, 11.72], [-3.65, 2.58, 13.95], [-11.85, -1.28, 16.19], [-3.61, 2.57, 18.4], [-8.21, -3.87, 7.34], [-9.12, -5.16, 9.49], [-8.21, -3.87, 11.72], [-13.68, 0.0, 13.95], [-8.21, -3.87, 16.18], [-4.6, 5.09, 18.42], [-9.66, 1.79, 31.01], [-2.82, 0.5, 31.01], [-7.38, 3.08, 31.01], [-5.1, -0.79, 31.1], [-2.03, -0.79, 28.95], [-4.32, 0.49, 28.96], [-4.32, -2.07, 28.96], [-6.6, 1.79, 28.97], [-9.66, 1.79, 26.9], [-2.82, 0.5, 26.9], [-7.38, 3.08, 26.9], [-5.09, -0.79, 26.9], [-2.02, -0.79, 24.85], [-4.29, 0.51, 24.82], [-4.28, -2.04, 24.84], [-6.59, 1.77, 24.83], [-9.59, 1.86, 22.79], [-2.85, 0.46, 22.72], [-7.32, 3.06, 22.78], [-5.14, -0.74, 22.76], [-1.91, -0.83, 20.69], [-4.27, 0.65, 20.62], [-4.14, -1.81, 20.74], [-6.72, 1.58, 20.7], [-9.66, -3.37, 31.01], [-7.38, 0.5, 31.01], [-7.38, -2.08, 31.01], [-9.66, -0.79, 31.1], [-6.59, -0.79, 28.95], [-8.88, 0.49, 28.96], [-8.88, -2.07, 28.96], [-6.6, -3.37, 28.97], [-9.66, -3.37, 26.9], [-7.38, 0.5, 26.9], [-7.38, -2.08, 26.9], [-9.65, -0.79, 26.9], [-6.6, -0.8, 24.84], [-8.87, 0.51, 24.85], [-8.86, -2.06, 24.83], [-6.57, -3.36, 24.83], [-9.67, -3.32, 22.75], [-7.43, 0.44, 22.77], [-7.4, -2.11, 22.73], [-9.7, -0.78, 22.78], [-6.56, -0.91, 20.56], [-8.99, 0.54, 20.74], [-8.84, -1.93, 20.62], [-6.45, -3.38, 20.74], [-5.1, 1.79, 31.01], [-11.94, 0.5, 31.01], [-2.82, 3.08, 31.01], [-5.1, 4.37, 31.1], [-11.15, -0.79, 28.95], [-8.88, -4.66, 28.96], [-4.32, 3.09, 28.96], [-2.04, 1.79, 28.97], [-5.1, 1.79, 26.9], [-11.94, 0.5, 26.9], [-2.82, 3.08, 26.9], [-5.09, 4.37, 26.9], [-11.17, -0.8, 24.84], [-8.84, -4.63, 24.84], [-4.31, 3.09, 24.84], [-2.02, 1.78, 24.82], [-5.12, 1.81, 22.77], [-11.9, 0.49, 22.77], [-2.87, 3.02, 22.76], [-5.06, 4.45, 22.8], [-11.27, -0.99, 20.67], [-8.69, -4.42, 20.72], [-4.44, 3.15, 20.73], [-2.0, 1.66, 20.64]], "largest_force_eV_per_A": 0.038}, "run_times": ["structure search with the learned potential PET-MAD and D3 (132 atoms): 160 s on 16 vCPUs (AMD EPYC).", "r²SCAN+rVV10 relaxation of a slab in our DFT code, 3 runs (60 to 132 atoms): 79 to 453 s each on 16 vCPUs (AMD EPYC, Intel Xeon).", "r²SCAN+rVV10 single point of a slab in our DFT code (132 atoms): 256 s on 60 vCPUs (AMD EPYC).", "r²SCAN+rVV10 single point of a slab in our DFT code, 2 runs (60 to 72 atoms): 48 to 97 s each on 16 vCPUs (AMD EPYC)."]}